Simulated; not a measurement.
{"formula": "BiOBr", "space_group": "P4/nmm", "property": "Bader charges", "method": {"name": "r²SCAN+rVV10, with Bader's analysis of the density", "program": "our DFT code", "known_error": "In our tests on over 100 crystals, our DFT code's and VASP's mean charges of an element differed by 0.01 e in the median, and by about 0.3 e at most, in perchlorates, where our DFT code's match a calculation with all the electrons."}, "notes": ["A Bader charge is not an oxidation state: in a salt it's usually smaller, and in an alloy it also counts how the atoms share the space.", "Our own script averages the atoms' charges, and gives any maximum of the density on a bond between two like atoms of a non-metal or metalloid to those atoms.", "The values leave out spin–orbit coupling.", "The remaining notes are on the crystal's structure and ground state.", "Without spin–orbit coupling, a wide gap in r²SCAN+rVV10 of an oxide of Bi is typically within about 10% of the measured edge of absorption.", "With spin–orbit coupling a gap in r²SCAN+rVV10 is usually too narrow, so it needn't be nearer the real one than the gap without."], "values": {"mean_charges_e": {"Bi": 1.87, "O": -1.24, "Br": -0.63}, "mean_basin_volumes_Å3": {"Bi": 18.7, "O": 12.1, "Br": 31.9}}, "structure": {"origin_choice": 2, "cell": {"a": 3.919, "c": 8.161}, "sites": [["Bi", "2c", 0.25, 0.25, 0.1525], ["O", "2a", 0.75, 0.25, 0], ["Br", "2c", 0.25, 0.25, 0.6576]], "relaxed_in": "r²SCAN+rVV10", "starting_structure": "a measured one from the Crystallography Open Database"}, "ground_state": {"method": "r²SCAN+rVV10", "program": "our DFT code", "energy_above_hull_meV_per_atom": 0, "magnetic_order": "none"}, "run_times": {"this_property": ["Our DFT code, r²SCAN+rVV10 single point with Bader charges (6 atoms, 294 k-points): 12 s on 4 vCPUs (Intel Xeon)."]}}